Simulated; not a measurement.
{"property": "migration barrier of a dopant or an impurity", "host": "BN", "host_structure": "hexagonal", "guest": "Sn", "defect": "interstitial Sn", "charge": 0, "unpaired_electrons": 2, "choice_of_charge": "A rough first look in r²SCAN tried the charges +4, +2 and 0, and set aside +4, for which it had no lowest form that held its carriers. This one was taken as the lowest of the rest over part of the gap. It needn't be the stable one at a given Fermi level.", "definition": "The highest point of the lowest path that was found on which the guest can travel without end in at least one direction, counted from the defect's lowest form (a form is a relaxed local minimum), at a fixed charge and spin. As for diffusion in equilibrium, the path needn't pass through that form, though a guest that starts there has to get out of it first. The guest may take a host atom's site while that atom stays beside it (within 3.3 Å for the lowest form, unless the path has a lower one, and about 4.7 Å on the way, or 0.3 Å more in the larger cell). It leaves out the energy to form the defect, and any trapping at others.", "method": "Plane-wave PAW DFT in our DFT code, on the host's measured lattice (Wyckoff, Crystal Structures, volume 1, 1963), with the supercell fixed and all atoms free, but for one far atom in each layer, whose two coordinates along the layer were fixed to keep the layers in register. Forms were relaxed from many starts and joined by climbing-image elastic bands, in r²SCAN at 420 eV, in 128 sites with one mean-value k-point. The search then went on from its low forms and hops in 432 sites with the Γ point. In all it took 102 relaxations and 76 bands in r²SCAN. r²SCAN's barrier is from single points on the deciding structures, at 520 eV with one mean-value k-point. HSE06's adds to each of those the change from r²SCAN to HSE06 in the 128-site cell, where both relaxed the forms and the bands. HSE06 had no search of its own. The number of unpaired electrons was held, and a path on which it changes could be lower. There is no zero-point, thermal, spin–orbit or added dispersion term.", "known_errors": "Against measured barriers of interstitials, r²SCAN missed 13 in covalent semiconductors, mostly silicon, by 0.11 eV on average (at worst 0.75 too low); 5 of H, Li and He in TiO₂, SnO₂ and In₂O₃ by 0.42 eV on average (at worst 1.15 too low); and 10 loosely measured ones, most in nitrides, by 0.43 eV on average (at worst 1.15 too low). HSE06 did about as well. None was of a halogen or in HfO₂, ZrO₂ or Al₂O₃, and a measured barrier can include trapping or be along a harder direction. The search can miss a lower form or path. A second one, with other random starts and twice the effort, moved 3 of 97 barriers by over 0.1 eV. VASP, on the same structures, came within 0.02 eV of 18 r²SCAN barriers of closed-shell defects in hosts with a gap, on average, and 0.11 at worst.", "migration_barrier_eV": {"r2SCAN": 0.01, "HSE06": 0.0}, "r2SCAN_barrier_is_for_travel": "within the (0 0 1) plane", "directions": {"about": "These are r²SCAN's as relaxed, and those by extent count from form A. Directions and planes are in the conventional cell, and stand for their equivalents, which together may span more dimensions than one path does. All but the lowest had a lighter search, and so are upper bounds.", "r2SCAN_barriers_by_extent_of_travel_eV": {"within the (0 0 1) plane": 0.01}}, "path": {"about": "Structures and energies here are r²SCAN's as relaxed, before the final single points, and energies count from form A. A letter stands for all of a form's copies by symmetry, and a hop may be taken either way. Up to five of the lowest forms are listed, with those on the path. Other atoms than those named may lie well off their sites.", "forms": {"A": {"r2SCAN_energy_eV": 0.0, "is": "Sn between the sites. Nearest to the guest are 1 N at 2.38 Å, 4 B at 2.59 to 2.65 Å and 3 N at 2.87 to 2.88 Å."}, "B": {"r2SCAN_energy_eV": 0.01, "is": "Sn between the sites. Nearest to the guest are 2 N at 2.52 Å, 2 B at 2.55 Å, 4 B at 2.92 to 2.93 Å and at least 4 N at 3.06 to 3.07 Å."}, "C": {"r2SCAN_energy_eV": 5.15, "is": "Sn between the sites, with a displaced B atom 2.2 Å from it. Nearest to the guest are 3 N at 1.98 to 2.03 Å and 1 B at 2.20 Å."}, "D": {"r2SCAN_energy_eV": 5.48, "is": "Sn 0.4 Å from a site of B, with a displaced B atom 2.0 Å from it. Nearest to the guest are 3 N at 1.96 to 1.97 Å and 1 B at 2.05 Å."}, "E": {"r2SCAN_energy_eV": 5.71, "is": "Sn between the sites, with a displaced B atom 2.2 Å from it. Nearest to the guest are 2 N at 2.05 to 2.09 Å, 1 B at 2.17 Å, 1 B at 2.51 Å and 1 N at 2.57 Å."}}, "hops": [{"hop": 1, "between": ["A", "A"], "largest_moves": "Sn by 1.5 Å", "r2SCAN_energies_along_it_eV": [0.0, 0.01, 0.01, 0.01, 0.0], "is_the_highest": true}], "a_sequence_of_hops_that_repeats": [1], "at_the_highest_saddle": "Nearest to the guest are 2 N at 2.51 to 2.53 Å, 2 B at 2.55 Å, 4 B at 2.91 to 2.93 Å and at least 4 N at 3.06 to 3.07 Å."}, "other_spins_with_energies_over_this_lowest_form": [{"unpaired_electrons": 0, "is_a_closed_shell": true, "lowest_form_eV": {"r2SCAN_in_the_smaller_cell": 0.4}, "top_of_its_path_eV": {"r2SCAN_in_the_smaller_cell": 0.42}}], "r2SCAN_as_relaxed_by_sites_in_the_supercell_eV": {"128": 0.01, "432": 0.01, "128, for the larger cell's form and saddle": 0.01}, "structures": {"about": "The cells are the host's measured ones. The atoms are those within 4.5 Å of the guest, in Å from it, as r²SCAN relaxed them. The saddle needn't lie beside the lowest form.", "space_group": "P6_3/mmc (194)", "conventional_cell_ang": [[2.504, 0.0, 0.0], [-1.252, 2.169, 0.0], [0.0, 0.0, 6.661]], "supercell_ang": [[15.024, 0.0, 0.0], [-7.512, 13.011, 0.0], [0.0, 0.0, 19.983]], "lowest_form": ["Sn 0.00 0.00 0.00", "N 0.00 0.00 2.38", "B 0.00 0.00 -2.59", "B -1.27 -0.73 2.21", "B 0.00 1.47 2.20", "B 1.28 -0.73 2.20", "N -1.26 -0.73 -2.48", "N 1.27 -0.73 -2.48", "N 0.00 1.46 -2.48", "N -1.26 -2.18 2.12", "N -2.52 0.01 2.12", "N 1.26 -2.18 2.12", "N -1.26 2.19 2.12", "N 2.53 0.01 2.12", "N 1.27 2.19 2.12", "B -1.25 -2.17 -2.24", "B -2.50 0.00 -2.24", "B 1.26 -2.17 -2.24", "B -1.25 2.18 -2.24", "B 2.51 0.00 -2.24", "B 1.26 2.18 -2.24", "B 0.00 -2.90 2.04", "B -2.51 1.45 2.04", "B 2.52 1.45 2.04", "N 0.00 -2.89 -2.18", "N -2.50 1.45 -2.18", "N 2.51 1.45 -2.18", "B -2.50 -2.89 1.91", "B -3.76 -0.72 1.91", "B 2.51 -2.89 1.91", "B -1.25 3.62 1.91", "B 3.76 -0.72 1.91", "B 1.26 3.62 1.90", "N -2.49 -2.88 -2.03", "N -3.74 -0.72 -2.03", "N 2.50 -2.88 -2.03", "N -1.25 3.61 -2.03", "N 3.75 -0.72 -2.03", "N 1.25 3.61 -2.03"], "highest_saddle": ["Sn 0.00 0.00 0.00", "N 0.59 -0.34 2.42", "N -0.63 0.37 -2.42", "B -0.69 0.40 2.43", "B 0.64 -0.37 -2.44", "B 0.59 -1.80 2.20", "B 1.85 0.39 2.20", "B -1.90 -0.36 -2.21", "B -0.63 1.82 -2.21", "N 0.62 -1.83 -2.37", "N 1.90 0.37 -2.37", "N -1.94 -0.35 2.35", "N -0.67 1.85 2.35", "N -0.67 -2.52 2.16", "N 1.85 1.84 2.16", "N -1.89 -1.81 -2.17", "N 0.62 2.55 -2.17", "B -0.63 -2.54 -2.18", "B 1.88 1.82 -2.18", "B -1.92 -1.79 2.17", "B 0.59 2.56 2.17", "N 1.84 -2.51 2.03", "N 3.09 -0.34 2.03", "N -3.14 0.36 -2.03", "N -1.88 2.53 -2.03", "B 1.87 -2.53 -2.12", "B 3.13 -0.35 -2.12", "B -3.17 0.38 2.10", "B -1.91 2.56 2.10", "B 3.09 -1.79 1.95", "B -3.14 1.81 -1.95", "N 3.12 -1.80 -2.03", "N -3.16 1.82 2.02", "B -0.66 -3.95 1.94", "B 3.09 2.55 1.94", "N -0.64 -3.97 -1.96", "N 3.12 2.53 -1.96", "B -3.14 -2.53 -1.94", "B 0.62 3.98 -1.94", "N -3.16 -2.51 1.95", "N 0.59 3.99 1.95"]}, "warnings_in_any_run_including_those_set_aside": {"cutoff_below_recommended": "The cutoff of 420 eV is below the recommended 500 eV.", "barrier_in_doubt": "The path is highest at an end point, so it has no barrier, to the accuracy of force_tolerance.", "neb_end_point": "The last end point has a residual force of 0.458 eV/Å, so the barrier from this end point is underestimated.", "changed_spin": "The magnetic moment of an atom or the cell changed by 0.1 Bohr magnetons between two SCF runs.", "lost_moment": "An atom or the cell lost its initial magnetic moment.", "neb_electronic_states": "The barrier may be based on energies from two different electronic states."}, "run_times": ["a first look at one charge, with several r²SCAN relaxations side by side, in our DFT code (129 atoms): 213 s on 16 vCPUs (AMD EPYC).", "a stretch of the search, which is many r²SCAN relaxations and elastic bands, in our DFT code, 4 runs (129 atoms): 3,289 to 7,295 s each on 16 vCPUs (AMD EPYC).", "r²SCAN single point, in our DFT code, 6 runs (129 atoms): 12 to 21 s each on 16 vCPUs (AMD EPYC).", "a stretch of the search, which is many r²SCAN relaxations and elastic bands, in our DFT code (433 atoms): 6,005 s on 32 vCPUs (AMD EPYC).", "r²SCAN single point, at the higher cutoff and on the finer mesh, in our DFT code, 2 runs (433 atoms): 176 to 215 s each on 16 vCPUs (AMD EPYC).", "relaxations in r²SCAN and then in HSE06, in our DFT code (129 atoms): 102 s on 16 vCPUs (AMD EPYC).", "elastic bands in r²SCAN and then in HSE06, with their ends' relaxations, in our DFT code (129 atoms): 650 s on 16 vCPUs (AMD EPYC).", "HSE06 single point, in our DFT code (129 atoms): 101 s on 16 vCPUs (AMD EPYC)."]}